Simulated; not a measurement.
{"formula": "ScAgAu3", "space_group": "Cm", "property": "surface energy and work function", "of": {"face": "(2 0 -1)", "terminations": ["Au, with Au at 0.95 Å and Sc at 1.79 Å beneath it as cut", "Au, with Ag at 0.87 Å beneath it as cut"]}, "method": {"name": "r²SCAN on a slab", "program": "dft", "known_error": "In our r²SCAN tests, work functions were 0.2 eV too low on average and up to 0.7 (37 faces of 16 crystals), and five elements' mean surface energies within 21% of measurement; compounds' are untested."}, "notes": ["The surface stress is rough: in our test on one face of a metal, it went from 0.8 to 1.9 N/m with the mesh and the thickness.", "The slab's two sides differ, so its energy and stress are their means, and any pair of numbers is in the order of the terminations.", "The slab is bare and stoichiometric. A learned potential (PET-OMat) chose its cut and starting positions, from which r²SCAN relaxed it, with its middle held. A reconstruction may have been missed, and no other thickness was tried.", "The values leave out spin–orbit coupling."], "structure": {"cell": {"a": 9.269, "b": 4.068, "c": 6.56, "beta": 134.29}, "sites": [["Sc", "2a", 0, 0, 0], ["Ag", "2a", 0.1892, 0, 0.5937], ["Au", "2a", 0.3923, 0, 0.1875], ["Au", "2a", 0.593, 0, 0.7989], ["Au", "2a", 0.7911, 0, 0.4007]], "relaxed_in": "r²SCAN", "starting_structure": "a calculated one from the Open Quantum Materials Database", "slab": {"atoms": 15, "thickness_A": 13.9, "surface_cell": {"a": 4.07, "b": 5.12, "gamma": 113.4}}}, "values": {"mean_surface_energy_J_per_m2": 1.3, "work_function_eV": [4.69, 4.58], "mean_tensile_surface_stress_averaged_over_directions_N_per_m": 1.2, "outer_atoms_move_out_from_slab_middle_A": [{"Au": -0.11}, {"Au": -0.06}]}, "ground_state": {"method": "r²SCAN", "program": "dft", "energy_above_hull_meV_per_atom": 35, "magnetic_order": "none"}, "notes_on_the_results": {"notes": ["The cut breaks 26.2 Au–Au (2.91 to 3.02 Å), 15.7 Ag–Au (2.90 to 2.95 Å) and 10.5 Sc–Au (2.91 to 3.00 Å) bonds per nm², for the two new faces together."]}, "run_times": {"this_property": ["The learned potential PET-OMat, first guess at the structure, which DFT may not use (5 atoms): 7 s on 4 vCPUs (AMD EPYC).", "The learned potential PET-OMat, screening and relaxations of candidate slabs, 3 runs (at most 112 atoms): from 26 s (1 face) to 74 s (15 faces) on 16 vCPUs (AMD EPYC), summing to 2.1 min.", "r²SCAN relaxation in a fixed cell, 4 runs (cell with vacuum, 4 steps): from 36 s (15 atoms, 81 k-points) to 1.8 min (30 atoms, 40 k-points) on 16 vCPUs (Intel Xeon), summing to 5.5 min.", "r²SCAN single point, 8 runs: from 26 s (5 atoms, 14×14×14 k-mesh) to 2.4 min (30 atoms, 88 k-points, cell with vacuum) on 16 vCPUs (Intel Xeon), summing to 9.0 min.", "Together these used 4.4 vCPU-hours.", "These runs were for 4 cuts of its faces together."]}}